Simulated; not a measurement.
{"formula": "Mg5Rh2Pd", "space_group": "Pbam", "property": "optical response and colour of a metal", "method": {"name": "r²SCAN", "program": "dft", "known_error": "In our tests on 21 metals, its reflectance near 633 nm missed the measured one by 4 percentage points in the median, but by 19 to 28 in copper, TiN and AuAl₂, and in an earlier test by 38 in VN."}, "notes": ["The spectrum is that of independent particles, without local fields or spin–orbit coupling. The free electrons' damping isn't calculated, but taken as 0.1 eV. The transitions between bands are smeared by 0.1 eV, and their lifetimes, which would smooth peaks and dips, are left out.", "A reflectance is a flat surface's at normal incidence, and the colour is that of its mirror reflection in daylight. They and ε are means over polarisations. The film is free-standing and has that mean ε, and the sunlight is AM1.5G. The sphere is far smaller than the wavelength, and a value for a range is a mean over photon energy. The dip is the lowest clear local minimum from 390 to 750 nm, and its place is only rough.", "The lowest plasmon is taken as the first energy at which ε₁ rises through zero with an ε₂ under 2, or under 5 if that zero is sharp. The strongest peak of energy loss can lie far higher. Over 8 eV ε₁ often grazes zero, so the plasmon can be many eV wide, and another zero could have counted. Its energy hasn't been tested against measurement."], "structure": {"cell": {"a": 5.532, "b": 10.784, "c": 4.362}, "sites": [["Mg", "2a", 0, 0, 0], ["Mg", "4g", 0.1138, 0.2651, 0], ["Mg", "4h", 0.174, 0.608, 0.5], ["Rh", "4h", 0.1647, 0.8632, 0.5], ["Pd", "2c", 0, 0.5, 0]], "relaxed_in": "r²SCAN", "starting_structure": "a calculated one from the Alexandria database"}, "values": {"unscreened_plasma_energy_of_free_electrons_eV": 4.12, "least_unscreened_plasma_energy_over_polarisations_eV": 3.66, "polarisation_of_plasmon_and_onset": "along c", "lowest_plasmon_eV": 13.31, "interband_onset_eV": null, "reflectance_percent": {"450 nm": 56, "550 nm": 54, "633 nm": 52, "650 nm": 51}, "permittivity_at_633_nm": {"ε1": -0.94, "ε2": 16}, "dip_in_reflectance": {"wavelength_nm": 650, "reflectance_percent": 51}, "interband_ε2": {"0.5 eV": 76, "0.75 eV": 38, "1 eV": 31, "1.25 eV": 21, "1.5 eV": 15, "2 eV": 16, "3 eV": 10, "5 eV": 4.1}, "plasmonic_quality_−ε1/ε2_at_633_nm": 0.06, "colour_CIELAB": {"L*": 78, "a*": -1, "b*": -2, "C*": 2}, "sunlight_absorbed_by_an_opaque_piece_percent": 38, "daylight_through_a_10_nm_film_percent": 27, "width_of_hyperbolic_range_eV": 0.0, "absorption_of_a_small_sphere_in_water_um2_per_um3": {"400 to 700 nm": 19, "700 to 1350 nm": 6.6}, "mean_interband_ε2_from_800_to_2500_nm": 32}, "ground_state": {"method": "r²SCAN", "program": "dft", "energy_above_hull_meV_per_atom": 43, "magnetic_order": "none"}, "notes_on_the_results": {"notes": ["The free electrons' plasma energy is 4.12 eV (3.7 along a, 4.0 along b and 4.6 along c). The plasmon is given for light polarised along c, where the crystal conducts best. That polarisation's ε₁ first rises through zero at 7.88 eV, but with an ε₂ of 2.4 that is too damped to count as a plasmon. With such a loss a zero counts only if its width is under a fifth of its energy, and this one's width is more than that energy. The lowest zero that is sharp, or has little loss, is the plasmon at 13.31 eV.", "For light polarised along c, the ε₂ of the transitions between bands is already over 1 at 0.3 eV, the lowest energy that is looked at, so no onset is given. A clear window, in which it stays under 1 just above the plasmon, is looked for only where the plasmon lies under 5 eV.", "At 633 nm, by axis, ε is 0.89 + 17i along a, −0.14 + 18i along b and −3.6 + 13i along c. Depending on the polarisation, it reflects 50% along a, 52% along b and 53% along c, a contrast of 3 points.", "The absorption of a small sphere of it in water has no strong, clear peak between 0.5 and 5 eV, but rises to 125 μm² per μm³ by 5 eV. The sphere's plasmon needs ε₁ near −3.5 and a small ε₂.", "From 1.88 eV to 2.05 eV, ε₁ is negative for one polarisation and positive for another, and that is the widest of several such stretches. But to count as hyperbolic it has to be larger in size than ε₂ in both, and no such range is 0.05 eV wide. Within that stretch it comes nearest at 1.96 eV, where ε is 0.89 + 17i along a, −0.15 + 18i along b and −3.6 + 13i along c."]}, "run_times": {"this_property": ["r²SCAN single point with independent-particle optics (16 atoms, 240 k-points, 120-point k-mesh for the optics, 212 bands, k·p interpolation between the k-points): 2.6 min on 4 vCPUs (Intel Xeon)."]}}